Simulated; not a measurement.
{"formula": "C15H9NO4", "space_group": "P-1", "property": "band gap", "method": {"name": "HSE06, without phonons or spin–orbit coupling, but for the values that name the coupling", "program": "dft", "known_error": ""}, "notes": ["HSE06's band edges were sought on its k-mesh, at points where the ground state's bands lie at or near their edges, and where its own levels pointed to a narrower gap. So a place that symmetry doesn't fix is usually taken from those bands, and is only rough.", "Coordinates of k are in the reciprocal axes of the conventional cell."], "values": {"band_gap_eV": 2.32, "gap_type": "indirect", "valence_top_at": "zone-boundary point k = (0, 0.5, −0.5)", "conduction_bottom_at": "near k = (0.42, 0.24, 0.35)", "least_direct_gap_eV": 2.37, "least_direct_gap_at": "near k = (0.39, 0.33, −0.61)", "band_gap_with_spin_orbit_eV": 2.32}, "structure": {"cell": {"a": 6.427, "b": 7.262, "c": 12.426, "alpha": 101.72, "beta": 91.34, "gamma": 99.6}, "sites": [["C", "2i", 0.0078, 0.3282, 0.3309], ["C", "2i", 0.0371, 0.6175, 0.8544], ["C", "2i", 0.0514, 0.8303, 0.3485], ["C", "2i", 0.0535, 0.1331, 0.8604], ["C", "2i", 0.0914, 0.3873, 0.2372], ["C", "2i", 0.1173, 0.2715, 0.5158], ["C", "2i", 0.157, 0.9123, 0.182], ["C", "2i", 0.154, 0.3304, 0.4211], ["C", "2i", 0.1593, 0.2141, 0.6911], ["C", "2i", 0.2145, 0.8942, 0.2876], ["C", "2i", 0.2124, 0.7315, 0.6686], ["C", "2i", 0.2142, 0.1972, 0.7975], ["C", "2i", 0.2527, 0.6819, 0.8518], ["C", "2i", 0.281, 0.2796, 0.6045], ["C", "2i", 0.3418, 0.7376, 0.7599], ["H", "2i", 0.028, 0.4278, 0.0739], ["H", "2i", 0.0914, 0.1193, 0.9434], ["H", "2i", 0.2596, 0.4395, 0.2377], ["H", "2i", 0.2788, 0.9632, 0.131], ["H", "2i", 0.2813, 0.7708, 0.596], ["H", "2i", 0.319, 0.3885, 0.4138], ["H", "2i", 0.377, 0.924, 0.3203], ["H", "2i", 0.377, 0.2358, 0.8307], ["H", "2i", 0.5109, 0.7829, 0.7606], ["O", "2i", 0.0786, 0.8008, 0.4536], ["O", "2i", 0.3201, 0.6077, 0.0196], ["O", "2i", 0.4284, 0.2195, 0.0475], ["O", "2i", 0.4718, 0.3314, 0.6015], ["N", "2i", 0.3905, 0.69, 0.9476]], "relaxed_in": "r²SCAN+rVV10", "starting_structure": "a measured one from the Crystallography Open Database"}, "ground_state": {"method": "r²SCAN+rVV10", "program": "dft", "energy_above_hull_meV_per_atom": 369, "band_gap_eV": 1.66, "magnetic_order": "none"}, "notes_on_the_results": {"notes": ["Spin–orbit coupling doesn't change the gap in r²SCAN on this structure, and so is taken not to change HSE06's.", "The remaining notes are on the crystal's structure and ground state.", "Its volume ends 8% smaller than in the measured structure from which it began. The calculation leaves out thermal and zero-point expansion."]}, "run_times": {"this_property": ["HSE06 single point with band energies (58 atoms, 18 k-points, bands at 8 k-points): 42 s on 32 vCPUs (Intel Xeon).", "r²SCAN single point, 2 runs (58 atoms): 10 s (18 k-points) and 13 s (80 k-points) on 16 vCPUs.", "r²SCAN single point with band energies, 3 runs (58 atoms, 18 k-points): from 11 s (bands at 60 k-points) to 47 s (bands at 105 k-points) on 16 vCPUs, summing to 72 s.", "r²SCAN+SOC single point with band energies (58 atoms, 18 k-points, with a search for the band edges over many further k-points): 17 s on 16 vCPUs (AMD EPYC).", "Together these used 52 vCPU-minutes.", "Of these, the runs added for a study of the band edges with spin–orbit coupling (methods run: r²SCAN, r²SCAN+SOC) used 30 vCPU-minutes.", "A calculation may also rest on runs that weren't added for it."]}}